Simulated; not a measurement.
{"formula": "K2Na3Pb", "space_group": "R-3m", "property": "Bader charges", "method": {"name": "r²SCAN, with Bader's analysis of the density", "program": "our DFT code", "known_error": "In our tests on over 100 crystals, our DFT code's and VASP's mean charges of an element differed by 0.01 e in the median, and by about 0.3 e at most, in perchlorates, where our DFT code's match a calculation with all the electrons."}, "notes": ["A Bader charge is not an oxidation state: in a salt it's usually smaller, and in an alloy it also counts how the atoms share the space.", "Our own script averages the atoms' charges, and gives any maximum of the density on a bond between two like atoms of a non-metal or metalloid to those atoms.", "Electrons between the atoms, as in an electride, count as an atom's unless the density has a maximum there.", "The values leave out spin–orbit coupling."], "values": {"mean_charges_e": {"K": 0.65, "Na": 0.46, "Pb": -2.7}, "mean_basin_volumes_Å3": {"K": 30.2, "Na": 23.2, "Pb": 109.1}}, "structure": {"cell": {"a": 7.066, "c": 16.588}, "sites": [["K", "6c", 0, 0, 0.3686], ["Na", "9d", 0.5, 0, 0.5], ["Pb", "3a", 0, 0, 0]], "relaxed_in": "r²SCAN", "starting_structure": "a calculated one from the Alexandria database"}, "ground_state": {"method": "r²SCAN", "program": "our DFT code", "energy_above_hull_meV_per_atom": 33, "magnetic_order": "none"}, "notes_on_the_results": {"notes": ["The remaining notes are on the crystal's structure and ground state.", "Spin–orbit coupling takes the ground state's density of states at the Fermi level from 0.39 to 0.48 per eV per atom."]}, "run_times": {"this_property": ["Our DFT code, r²SCAN single point with Bader charges (6 atoms, 7×7×7 k-mesh, spin-polarised): 1.9 min on 4 vCPUs (Intel Xeon)."]}}